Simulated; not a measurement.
{"formula": "Na2Mg(CO3)2", "space_group": "R-3", "property": "lattice thermal conductivity", "of": {"temperature_K": 300}, "method": {"name": "the phonons' Boltzmann equation with three-phonon, four-phonon and isotope scattering, and wave-like tunnelling between branches, on forces from r²SCAN", "program": "The DFT code, and phono3py 4.13, with our own scripts for the force constants, the four-phonon rates and the isotopes' scattering", "known_error": "In our test of r²SCAN near 300 K on 44 crystals that are bonded in three dimensions, it lay typically 13% above single crystals' measured values and 50% above polycrystals', and one in ten was off by a factor of 2. Our first tests had four-phonon rates from the quartic constants alone. With this record's method, on r²SCAN's or r²SCAN+rVV10's forces from the DFT code, 68 crystals' conductivities near 300 K lay a median of 12% above their measured values, and missed them by a factor of 1.3 on average. Most of those have no molecular ion."}, "notes": ["The conductivity is a mean over directions, for the perfect lattice as it is at 0 K, whether or not that survives to this temperature.", "The force constants were fitted to the forces in 128 randomly displaced supercells, with Born charges found by perturbation theory with r²SCAN.", "The strongest bonds set the cubic forces' share, which says little of a loosely held atom.", "The carriers' medians are weighted by the heat that each mode carries, and that of the free path needn't be the product of the other two. These medians follow whichever modes still carry the heat, so more scattering can raise them.", "Branches are counted from the lowest at each wavevector.", "The phonons' mesh has 729 wavevectors, and a listed mode's share of the heat is that of all its equivalent wavevectors together. The modes nearest Γ also stand for the longer waves that the mesh misses, so their shares, and those of the lowest frequencies, depend on the mesh.", "Tunnelling between branches is in the conductivity, and is left out of the shares of the heat and of the medians.", "The grains' walls are taken to scatter every phonon. The values by axis within one grain have the bulk crystal's tunnelling.", "Wavevectors q are in the reciprocal axes of the conventional cell.", "The remaining notes are on the crystal's structure and ground state.", "The gap in r²SCAN is typically 20 to 30% too narrow, by our tests."], "values": {"conductivity_W_per_m_K": 3.7, "conductivity_by_axis_W_per_m_K": {"a": 4.0, "b": 4.0, "c": 3.1}, "isotopically_pure_conductivity_W_per_m_K": 3.7, "conductivity_in_100_nm_grains_W_per_m_K": 3.2, "conductivity_by_axis_within_one_100_nm_grain_W_per_m_K": {"a": 3.6, "b": 3.6, "c": 2.4}, "frequency_below_which_heat_is_carried_in_100_nm_grains_cm-1": {"50%": 94, "90%": 234}, "percent_of_heat_by_the_lowest_three_branches_in_100_nm_grains": 64, "lattice_thermal_diffusivity_mm2_per_s": 1.4, "isochoric_heat_capacity_MJ_per_m3_K": 2.6, "heat_carriers": {"median_free_path_nm": 7.8, "median_speed_km_per_s": 3.4, "median_lifetime_ps": 2.2, "percent_of_heat_capacity_that_carries_half_the_heat": 1.6}, "frequency_below_which_heat_is_carried_cm-1": {"50%": 86, "90%": 217}, "percent_of_heat_by_frequency_cm-1": {"0 to 50": 21, "50 to 100": 38, "100 to 150": 18, "150 to 200": 10, "200 to 250": 5, "250 to 300": 3, "over 300": 4}, "percent_of_heat_by_branch": {"1": 25, "2": 23, "3": 20, "4": 3, "5": 4, "6": 5, "7 to 33": 20}, "modes_that_carry_the_most_heat": [{"branch": 3, "at": "q = (1/9, 0, 0)", "equivalent_wavevectors": 6, "frequency_cm-1": 70, "speed_km_per_s": 7.5, "lifetime_ps": 4.0, "percent_of_heat": 4.0}, {"branch": 2, "at": "q = (1/9, 0, 0)", "equivalent_wavevectors": 6, "frequency_cm-1": 42, "speed_km_per_s": 4.7, "lifetime_ps": 9.9, "percent_of_heat": 3.9}, {"branch": 3, "at": "q = (0, 0, 1/3)", "equivalent_wavevectors": 2, "frequency_cm-1": 42, "speed_km_per_s": 6.1, "lifetime_ps": 21, "percent_of_heat": 3.8}, {"branch": 2, "at": "q = (0, 1/9, 1/3)", "equivalent_wavevectors": 6, "frequency_cm-1": 44, "speed_km_per_s": 4.2, "lifetime_ps": 13, "percent_of_heat": 3.2}, {"branch": 1, "at": "q = (1/9, 0, 1/3)", "equivalent_wavevectors": 6, "frequency_cm-1": 47, "speed_km_per_s": 4.6, "lifetime_ps": 9.5, "percent_of_heat": 2.9}, {"branch": 3, "at": "q = (1/9, 0, 1/3)", "equivalent_wavevectors": 6, "frequency_cm-1": 72, "speed_km_per_s": 7.0, "lifetime_ps": 3.9, "percent_of_heat": 2.7}, {"branch": 1, "at": "q = (0, 1/9, 1/3)", "equivalent_wavevectors": 6, "frequency_cm-1": 41, "speed_km_per_s": 3.7, "lifetime_ps": 11, "percent_of_heat": 2.1}, {"branch": 1, "at": "q = (1/9, 0, 0)", "equivalent_wavevectors": 6, "frequency_cm-1": 25, "speed_km_per_s": 3.0, "lifetime_ps": 12, "percent_of_heat": 1.9}], "heat_capacity_weighted_anharmonic_linewidth_percent_of_frequency": 3.1, "cubic_forces_at_classical_thermal_displacements_percent_of_harmonic": 14, "four_phonon_percent_of_heat_carrying_phonons_scattering": 15, "tunnelling_percent_of_conductivity": 13}, "structure": {"cell": {"a": 4.929, "c": 16.25}, "sites": [["Na", "6c", 0, 0, 0.1979], ["Mg", "3a", 0, 0, 0], ["C", "6c", 0, 0, 0.4097], ["O", "18f", 0.0432, 0.451, 0.2556]], "relaxed_in": "r²SCAN", "starting_structure": "a measured one from the Crystallography Open Database"}, "ground_state": {"method": "r²SCAN", "program": "dft", "energy_above_hull_meV_per_atom": 0, "magnetic_order": "none"}, "notes_on_the_results": {"notes": ["The isotopes' scattering is by Tamura's formula, with each atom's density of modes from our own sum over 30,303 wavevectors, in place of phono3py's widths.", "The four-phonon rates are our own sum of the golden rule. Beside the quartic constants, their amplitude has the cubic ones in second order, which cancel much of the quartic term where stiff bonds swing.", "Resonances, which the three-phonon rates already count, are subtracted from the four-phonon ones, and a rate that then falls below zero is set to zero.", "The conductivity along c may not be converged, since the mesh of phonons has no more wavevectors along c than the coarser one that checks it.", "The conductivity would be 17% higher without four-phonon scattering, and unchanged in the relaxation-time approximation.", "Our own correction for the longest sound waves, which phono3py's mesh samples poorly, gives 10% of the conductivity.", "Tunnelling isn't calculated again for the mean values without four-phonon scattering, with one isotope of each element and in grains, but is held at 0.49 W/(m K).", "By the fitted force constants, the lowest optical mode at Γ is 108 cm⁻¹, with 81% of its kinetic energy on O and 10% on C; and the lowest mode of the waves that double the cell, at q = (0, 1/2, 1), is 72 cm⁻¹, moving the atoms mostly perpendicular to c, with 58% of its kinetic energy on O and 30% on Na.", "A separate calculation of its harmonic spectrum, by frozen waves, found no imaginary mode at its own wavevectors."]}, "run_times": {"this_property": ["Drawing of randomly displaced supercells: 2 s on 4 vCPUs (Intel Xeon).", "r²SCAN single point, 128 runs: from 6 s (33 atoms, 2×2×2 k-mesh) to 23 s (55 atoms, 2×2×2 k-mesh) on 4 vCPUs (AMD EPYC), summing to 28 min.", "r²SCAN single point, 4 runs (55 atoms, 12 k-points): 9 to 12 s each on 16 vCPUs (AMD EPYC), summing to 41 s.", "r²SCAN DFPT permittivity and Born charges with their ground state (11 atoms, 98 k-points, further k-points of its own for the field's response): 7 s on 16 vCPUs (AMD EPYC).", "phono3py and our own script, phonon Boltzmann transport with three-phonon scattering and randomly sampled four-phonon processes, after a fit of force constants to given forces (11 atoms, 729 three-phonon q-points): 16 min on 16 vCPUs (AMD EPYC).", "Together these used 6.4 vCPU-hours."]}}